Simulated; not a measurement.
{"formula": "HfRh", "space_group": "Pm-3m", "property": "dilute substitutional solute", "of": {"solute": "Bi"}, "method": {"name": "r²SCAN supercell, relaxed in a fixed cell and corrected for its strain", "program": "dft", "known_error": "In pure non-magnetic metals, plain r²SCAN missed 22 measured heats of solution by 0.13 eV on average and up to 0.5, 32 changes of volume by 0.6 Å³ and up to 3.8, with transition metals' the worst, and 18 bindings with a vacancy by 0.07 eV and up to 0.2, and all three heats at saturation were 0.3 to 0.7 eV too high; no compound was checked."}, "notes": ["One atom of Bi took the place of one of Hf or Rh in a supercell of 54 atoms that repeats every 9.8 Å, and the atoms were relaxed in the fixed cell. Each of two unlike sites was calculated.", "The values leave out spin–orbit coupling.", "The remaining notes are on the crystal's structure and ground state.", "A real form can lie above another if it is made at high pressure or temperature. DFT can also misrank two forms, as r²SCAN puts rutile above anatase, and hcp Co above bcc."], "structure": {"cell": {"a": 3.254}, "sites": [["Hf", "1a", 0, 0, 0], ["Rh", "1b", 0.5, 0.5, 0.5]], "relaxed_in": "r²SCAN", "starting_structure": "a measured one from the Crystallography Open Database"}, "values": {"replaces": "Hf", "heat_of_solution_from_its_element_eV": 0.8, "chemical_potential_of_the_replaced_atom_for_that_heat_from_its_element_eV": -0.45, "heat_of_solution_at_saturation_eV": 1.26, "change_of_volume_Å3_per_solute_atom": 9.8}, "ground_state": {"method": "r²SCAN", "program": "dft", "energy_above_hull_meV_per_atom": 71, "magnetic_order": "none"}, "notes_on_the_results": {"notes": ["Its heat of solution on Hf is 0.80 eV, counted from rhombohedral Bi (space group R-3m). That is for the growth of the host that favours the solute most, with a chemical potential, counted from the element at 0 K, of −0.45 eV for Hf, in equilibrium with solid Hf₃Rh₄ from Alexandria. The heat would be 1.59 eV on Rh, in the growth that favours each. So those differences needn't be site preferences. The Bi prefers the site of Hf to that of Rh by 1.02 eV where the host is grown poorest in Hf, and the site of Hf to that of Rh by 0.57 eV where it is poorest in Rh. At saturation the heat on Hf is 1.26 eV, with chemical potentials, counted from the elements at 0 K, of −0.46 eV for Bi and −0.45 eV for Hf, in equilibrium with solid Hf₃Rh₄ from Alexandria and solid HfRhBi from Alexandria. That heat depends on how stable solid Hf₃Rh₄ and solid HfRhBi really are, for which only a predicted structure was used. The higher the heat at saturation, the less dissolves.", "With the Bi on Hf, relaxing moves the nearest atoms: 8 Rh by 0.30 Å outwards; 6 Hf by 0.08 Å inwards. The Bi stays on the site, and as nearest neighbours has 8 Rh at 3.11 Å and 6 Hf at 3.17 Å. By the cell's stress and the host's bulk modulus, each atom of Bi would swell the crystal by 9.8 Å³, or 57% of a mean atom's volume. For the fixed cell's strain, 0.04 eV has been taken off its energy there. This state has no moments, and no run started with one on the solute.", "On Rh the Bi would change the volume by +13.3 Å³, and has 8 Hf at 2.95 Å and 6 Rh at 3.33 Å.", "No site between the atoms was calculated. Each cell was relaxed again after the Bi had been pushed 0.3 Å off its place, so that no symmetry could hold it. That gained no more than 0.02 eV. A lower form may still have been missed. Zero-point motion and the entropy of vibrations are left out.", "The remaining notes are on the crystal's structure and ground state.", "The crystal lies 71 meV per atom above another structure of this formula, one built by analogy with a form of ZrRh, in space group Cmcm."]}, "run_times": {"this_property": ["Choice of a supercell: 3 s on 16 vCPUs (AMD EPYC).", "r²SCAN single point, 3 runs (2 atoms, 6,912 k-points): 4 to 8 s each on 4 vCPUs (AMD EPYC), summing to 16 s.", "r²SCAN single point, 4 runs (54 atoms): from 28 s (3×3×3 k-mesh, spin-polarised) to 74 s (256 k-points) on 16 vCPUs, summing to 3.1 min.", "r²SCAN relaxation in a fixed cell, 6 runs (54 atoms, 3×3×3 k-mesh): from 17 s to 3.3 min (both of those: 5 steps) on 16 vCPUs, summing to 8.6 min.", "Together these used 3.2 vCPU-hours.", "Its runs, timed or not, include those on the perfect crystal, but not any shared ones behind its elements' energies and its competing phases."]}}